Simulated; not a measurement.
{"formula": "LiNbS2", "space_group": "P6_3/mmc", "property": "orbital make-up of the electronic states", "method": {"name": "r²SCAN, with Löwdin's projections of the states", "program": "our DFT code", "known_error": "In our tests on 61 crystals, our DFT code and VASP agreed within 0.05 eV on a centre and 1 point on a share nine times in ten, but another choice of orbitals often changes a share by 10 to 60% of itself, and typically moves a centre by 0.1 eV, or by 0.3 for an early metal's d and 0.7 for a metal's p."}, "notes": ["Our DFT code projects the states on free atoms' orbitals, made orthogonal by Löwdin's method, and our own script averages over energy, so counts and shares are approximate.", "A shell's centre is the mean energy of the middle 80% of its filled states, over all its element's atoms, and its marks are the means around their 10% and 90% points. Its count includes its share of the bonds, so a formally empty shell has one too.", "Energies are from the valence-band top, and states are counted down to −17 eV. A shell may have gaps between its marks, so its centre is a mean and needn't be a level. Weight in a distant band can pull a mark far out, and the centre too.", "The shares of the highest filled and the lowest empty state are means over any states that are degenerate with them. Those within 0.3 eV can differ, since a flatter band nearby can outweigh that state.", "The rest of the states lies in shells that aren't named, such as most elements' outer s, or in no orbital, as between the atoms. Most metals' empty p shells aren't projected on, so their neighbours' counts and shares take in part of that weight."], "values": {"filled_shells": {"Nb 4d": {"electrons_per_atom": 4.2, "centre_eV": -3.61, "lower_mark_eV": null, "upper_mark_eV": -1.0}, "S 3p": {"electrons_per_atom": 4.7, "centre_eV": -4.63, "lower_mark_eV": -6.5, "upper_mark_eV": -3.0}}, "shares_within_0.3_eV_of_the_valence_band_top_percent": {"Nb 4d": 69, "S 3p": 25, "the rest": 5}, "shares_within_0.3_eV_of_the_conduction_band_bottom_percent": {"Nb 4d": 60, "S 3p": 20, "the rest": 20}, "shares_of_the_highest_filled_state_percent": {"Nb 4d": 69, "S 3p": 26, "the rest": 5}, "shares_of_the_lowest_empty_state_percent": {"Nb 4d": 59, "S 3p": 19, "the rest": 22}}, "structure": {"cell": {"a": 3.371, "c": 12.891}, "sites": [["Li", "2a", 0, 0, 0], ["Nb", "2b", 0, 0, 0.25], ["S", "4f", "1/3", "2/3", 0.1281]], "relaxed_in": "r²SCAN", "starting_structure": "a measured one from the Crystallography Open Database"}, "ground_state": {"method": "r²SCAN", "program": "our DFT code", "energy_above_hull_meV_per_atom": 0, "magnetic_order": "none"}, "notes_on_the_results": {"notes": ["Part of Nb 4d lies far down, among the s bands, which pull its lower mark down to −9.5 eV, so that isn't given as a value.", "The remaining notes are on the crystal's structure and ground state.", "At its size, the gap in r²SCAN is typically 20 to 40% too narrow, by our tests, and can be under half the real one."]}, "run_times": {"this_property": ["Our DFT code, r²SCAN single point with density of states (8 atoms, 300 k-points, 1,805-point k-mesh for the density of states): 6 s on 16 vCPUs (Intel Xeon)."]}}